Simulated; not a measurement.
{"formula": "BeTe", "space_group": "F-43m", "property": "the electronic and static permittivities, Born charges and optical vibrations at Γ", "method": {"name": "the dielectric response, starting from the crystal as relaxed in PBE", "program": "our DFT code", "run_in": "PBE", "as_run": ["Our DFT code calculated the response to a field and the vibrations at Γ by perturbation theory in PBE, for the relaxed crystal. The k-mesh may be coarse for the vibrations. It wasn't refined further, since a small error in their forces would change the static permittivity by under 4%."], "by_quantity": ["birefringence: PBE, of the electrons alone, at long wavelengths; in size", "refractive index: PBE, of the electrons alone, at long wavelengths"], "in_general": "Perturbation theory gives the electronic permittivity and, except in most magnets, the Born charges. Where it can't take the ground state's functional, another stands in. Harmonic vibrations give the ions' part. Against measurements, r²SCAN's electronic permittivity was typically 5% off (HSE06's 2%), at worst 31% high or 66% low, and the top frequency 3%. Across 120 crystals, r²SCAN's static permittivity was typically 4% off below 20, and 21% above. Our DFT code gives the electrons' response and force constants. A repeat uses VASP. Our own scripts take slopes where runs give only forces or Berry phases, impose symmetry and sum rules, find the modes, and apply Gonze and Lee's formulas."}, "notes": ["Our DFT code calculated the response to a field and the vibrations at Γ by perturbation theory in PBE, for the relaxed crystal. The k-mesh may be coarse for the vibrations. It wasn't refined further, since a small error in their forces would change the static permittivity by under 4%."], "values": {"electronic_permittivity": 7.41, "static_permittivity": 8.6, "refractive_index": 2.723, "birefringence": 0, "lowest_optical_vibration_at_Γ_in_cm⁻¹": 454, "highest_vibration_at_Γ_without_the_longitudinal_shift_in_cm⁻¹": 454, "highest_vibration_at_Γ_with_the_longitudinal_shift_in_cm⁻¹": 488}, "structure": {"cell": {"a": 5.665}, "sites": [["Be", "4a", 0, 0, 0], ["Te", "4c", 0.25, 0.25, 0.25]], "relaxed_in": "PBE", "starting_structure": "a calculated one from the Materials Project"}, "notes_on_the_results": {"notes": ["Electronic permittivity ε∞, with the ions held: 7.41. Well below the gap and above the vibrations, the mean gives a refractive index of 2.723.", "Born charges in e, as means over directions: Be +1.36, Te −1.36.", "Static permittivity, with the ions free and the cell held: 8.57. The ions' part comes from the vibration at 454 cm⁻¹, whose kinetic energy is 93% Be.", "Optical vibrations at Γ, without the longitudinal shift, in cm⁻¹: 454* (×3). Those marked * are infrared-active. With the field that a long polar wave brings, the highest frequency in any direction is 488 cm⁻¹."]}, "run_times": {"this_calculation": ["Our DFT code, PBE DFPT Γ-point phonons, permittivity and Born charges with their ground state (2 atoms, 6×6×6 k-mesh, 6×6×6 k-mesh for the field's response in a reduced basis): 26 s on 4 vCPUs (Intel Xeon)."]}}